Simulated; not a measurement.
{"formula": "CsK2HgF6", "space_group": "P2_1/c", "property": "relaxed structure and formation energy", "method": {"name": "r²SCAN", "program": "dft", "known_error": "On oxides and halides in our tests, it missed measured formation enthalpies by 0.07 eV per atom and volumes by 1% on average. Its competing phases and elements may have used any of our builds. Put on one zero, their energies agreed within 0.13 meV per atom in nine of ten, but about one magnetic run in fifty ended in another state."}, "notes": ["A learned potential took the relaxation's first steps, and DFT finished it. No distortion of lower symmetry was looked for, except any that an order of spins or orbitals brings, so the crystal may be unstable against one.", "The values with spin–orbit coupling rest on a further run, with no atom moved and the spins started along c. All the others leave it out.", "The hull is built from a list of measured and predicted phases of these elements, in the same method. Most of those were relaxed by a learned potential and then loosely by DFT, which in a few left the potential's cell as it was.", "A label such as F1 counts that element's sites, in the structure's order.", "The formation energy is relative to bcc Cs, bcc K, solid Hg and F₂ molecules.", "Our list of phases has no other structure of this formula, so none was compared.", "Its gap is called direct or indirect in the zone of the magnetic cell, which is twice as large as the crystal's primitive cell and folds its bands.", "r²SCAN can choose the wrong magnetic order, or give one to a crystal that really has none."], "caution": "Some of these results are doubtful; see the notes after them.", "structure": {"cell": {"a": 6.42, "b": 6.976, "c": 10.796, "beta": 123.05}, "sites": [["Cs", "2a", 0, 0, 0], ["K", "4e", 0.2058, 0.0343, 0.7263], ["Hg", "2d", 0.5, 0, 0.5], ["F", "4e", 0.2055, 0.1499, 0.4839], ["F", "4e", 0.1956, 0.7415, 0.8656], ["F", "4e", 0.4409, 0.1272, 0.3059]], "relaxed_in": "r²SCAN", "before_relaxation": {"source": "a calculated one from the Alexandria database", "space_group": "P2_1/c", "cell": {"a": 6.514, "b": 7.025, "c": 11.292, "beta": 123.77}, "sites": [["Cs", "2a", 0, 0, 0], ["K", "4e", 0.2142, 0.0326, 0.7244], ["Hg", "2d", 0.5, 0, 0.5], ["F", "4e", 0.1909, 0.1515, 0.4799], ["F", "4e", 0.2182, 0.7428, 0.8787], ["F", "4e", 0.4287, 0.1235, 0.2985]]}}, "values": {"formation_energy_eV_per_atom": -2.318, "energy_above_hull_meV_per_atom": 31, "cohesive_energy_eV_per_atom": 3.13, "band_gap_eV": 0.47, "gap_is_direct": true, "least_direct_gap_eV": 0.47, "density_g_per_cm3": 4.31, "volume_Å3_per_atom": 20.26, "magnetic_order": "antiferromagnetic", "kind_of_order_is_decided_in_this_method": true, "net_moment_μB_per_formula_unit": 0.0, "formation_energy_with_spin_orbit_eV_per_atom": -2.323, "band_gap_with_spin_orbit_eV": 0.5, "dimensions_of_bonding": 3, "is_polar": false, "nearest_neighbours_Å": {"Hg–F": 2.08, "K–F": 2.56, "Cs–F": 2.83}, "neighbours": {"Cs": "6 F (2 at 2.83, 2 at 2.99 and 2 at 3.08 Å) [2 more F at 3.82 Å]", "K": "6 F at 2.56 to 2.74 Å", "Hg": "6 F (2 at 2.08, 2 at 2.11 and 2 at 2.38 Å)", "F1": "1 Hg at 2.08 Å, 2 K at 2.69 and 2.74 Å and 1 Cs at 2.83 Å", "F2": "1 Hg at 2.38 Å, 2 K at 2.56 and 2.63 Å and 1 Cs at 2.99 Å", "F3": "1 Hg at 2.11 Å, 2 K at 2.68 and 2.72 Å and 1 Cs at 3.08 Å"}, "shortest_distances_of_other_pairs_Å": {"K–Hg": 3.81, "Cs–K": 3.84}, "lowest_mixture_of_other_formulas": [{"formula": "Cs2KHgF6", "space_group": "Fm-3m", "share_of_atoms": 0.5, "formation_energy_eV_per_atom": -2.361, "structure_is_from": "Alexandria"}, {"formula": "K2HgF5", "space_group": "C2/c", "share_of_atoms": 0.4, "formation_energy_eV_per_atom": -2.191, "structure_is_by_analogy": true}, {"formula": "KF", "space_group": "Fm-3m", "share_of_atoms": 0.1, "formation_energy_eV_per_atom": -2.929, "structure_is_from": "the Materials Project"}], "energy_above_that_mixture_meV_per_atom": 31}, "notes_on_the_results": {"notes": ["In r²SCAN, a gap as narrow as this crystal's is often half the real one, or less."]}, "run_times": {"relaxation_and_ground_state": ["The learned potential PET-MAD, first guess at the structure, which DFT may not use (20 atoms): 22 s on 4 vCPUs (Intel Xeon).", "r²SCAN single point, 2 runs (20 atoms): 11 s (54 k-points, light settings) and 31 s (24 k-points, spin-polarised) on 4 vCPUs (Intel Xeon).", "r²SCAN single point, 14 runs (spin-polarised): from 8 s (20 atoms, 60 k-points, light settings) to 49 s (40 atoms, 32 k-points, light settings) on 16 vCPUs (Intel Xeon), summing to 5.0 min.", "r²SCAN relaxation (20 atoms, 96 k-points, spin-polarised, 11 steps): 81 s on 16 vCPUs (Intel Xeon).", "r²SCAN single point with band energies, 3 runs (40 atoms, spin-polarised): from 33 s (18 k-points, bands at 14 k-points) to 1.9 min (48 k-points, bands at 71 k-points) on 16 vCPUs (Intel Xeon), summing to 4.2 min.", "r²SCAN+SOC single point with band energies (40 atoms, 18 k-points, bands at 14 k-points): 3.3 min on 16 vCPUs (Intel Xeon).", "Together these used 3.8 vCPU-hours."]}}